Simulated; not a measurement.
{"formula": "C3H5N5O", "space_group": "P2_1/c", "property": "spin–orbit splittings at the band edges", "method": {"name": "r²SCAN with spin–orbit coupling", "program": "dft", "known_error": "In our tests on 11 semiconductors with no atom heavier than tellurium, r²SCAN's split-off energies were typically 5% under the measured ones (in Carrier and Wei, arXiv:cond-mat/0403409), while its gaps are usually too narrow, and its spin splittings have had only one test against measurement (Sakano et al., arXiv:1205.3005)."}, "notes": ["The bands, and so the gap, were made self-consistent with spin–orbit coupling, with no atom moved.", "The crystal has an inversion, which with time reversal keeps every level twofold, so no band's spins are split.", "Coordinates of k are in the reciprocal axes of the conventional cell.", "The remaining notes are on the crystal's structure and ground state.", "In a crystal of molecules, the gap in r²SCAN+rVV10 was typically 35 to 45% narrower than by G₀W₀ in our tests."], "values": {"r²SCAN_gap_without_the_coupling_eV": 3.96, "r²SCAN_gap_with_the_coupling_eV": 3.96, "valence_top_at": "zone-boundary point k = (0.5, 0, 0)", "conduction_bottom_at": "zone-boundary point k = (0.5, 0, 0)", "valence_spin_splitting_meV": 0, "valence_spin_splitting_coefficient_α_eV_Å": 0, "conduction_spin_splitting_meV": 0, "conduction_spin_splitting_coefficient_α_eV_Å": 0}, "structure": {"cell": {"a": 4.714, "b": 9.59, "c": 11.639, "beta": 106.87}, "sites": [["C", "4e", 0.1998, 0.2257, 0.3736], ["C", "4e", 0.261, 0.5115, 0.871], ["C", "4e", 0.2645, 0.7336, 0.3883], ["H", "4e", 0.0995, 0.1506, 0.0759], ["H", "4e", 0.0454, 0.6221, 0.9673], ["H", "4e", 0.1531, 0.5314, 0.3951], ["H", "4e", 0.4784, 0.0793, 0.2618], ["H", "4e", 0.5163, 0.6014, 0.779], ["O", "4e", 0.4762, 0.715, 0.3467], ["N", "4e", 0.1029, 0.6307, 0.414], ["N", "4e", 0.1415, 0.1017, 0.4055], ["N", "4e", 0.1839, 0.6334, 0.9142], ["N", "4e", 0.2352, 0.1575, 0.8525], ["N", "4e", 0.4381, 0.5101, 0.8019]], "relaxed_in": "r²SCAN+rVV10", "starting_structure": "a measured one from the Crystallography Open Database"}, "ground_state": {"method": "r²SCAN+rVV10", "program": "dft", "energy_above_hull_meV_per_atom": 77, "magnetic_order": "none"}, "notes_on_the_results": {"notes": ["Without the coupling, neither edge is a threefold level that lies clear of the other bands, so no split-off energy is given.", "The remaining notes are on the crystal's structure and ground state.", "Its volume ends 5% smaller than in the measured structure from which it began. The calculation leaves out thermal and zero-point expansion."]}, "run_times": {"this_property": ["r²SCAN single point, 2 runs (56 atoms): 5 s (20 k-points) and 8 s (84 k-points) on 16 vCPUs (AMD EPYC).", "r²SCAN single point with band energies, 3 runs (56 atoms, 20 k-points): from 5 s (bands at 10 k-points) to 14 s (bands at 75 k-points) on 16 vCPUs (AMD EPYC), summing to 28 s.", "r²SCAN+SOC single point with band energies (56 atoms, 20 k-points, with a search for the band edges over many further k-points): 17 s on 16 vCPUs (AMD EPYC).", "Together these used 15 vCPU-minutes."]}}